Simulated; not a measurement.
{"formula": "NiMn4O8", "space_group": "C2/m", "property": "magnetic moments under pressure", "method": {"name": "r²SCAN+U (U = 2.4 eV on Ni and 1.7 eV on Mn), from cells of slightly less and more volume with the shape and atoms relaxed, at 0 K", "program": "dft", "known_error": "In our tests of r²SCAN on three strongly magnetic metals, the net moment's fall with pressure was within 12% of the measured one in two of them, but three times too small in YFe₂, and in 29 crystals whose d ln m/d ln V was 1 or more, another meta-GGA found no magnetic order in half, and typically differed by a factor of two in the rest."}, "notes": ["The remaining notes are on the crystal's structure and ground state.", "r²SCAN+U can choose the wrong magnetic order, or give one to a crystal that really has none."], "caution": "Some of these results are doubtful; see the notes after them.", "values": {"log_moment_slope_with_log_volume": 0.1, "hydrostatic_bulk_modulus_GPa": 72.0}, "structure": {"cell": {"a": 10.168, "b": 5.718, "c": 5.855, "beta": 123.65}, "sites": [["Ni", "2a", 0, 0, 0], ["Mn", "2b", 0, 0.5, 0], ["Mn", "2c", 0, 0, 0.5], ["Mn", "4e", 0.25, 0.25, 0], ["O", "4i", 0.2336, 0, 0.1954], ["O", "4i", 0.2468, 0, 0.778], ["O", "8j", 0.0259, 0.2536, 0.7897]], "relaxed_in": "r²SCAN+U (U = 2.4 eV on Ni and 1.7 eV on Mn)", "starting_structure": "a calculated one from the Materials Project"}, "ground_state": {"method": "r²SCAN+U", "program": "dft", "energy_above_hull_meV_per_atom": 118, "magnetic_order": "ferrimagnetic", "kind_of_order_is_decided_in_this_method": false}, "notes_on_the_results": {"notes": ["With 2% less and more volume (steps of 0.02 in ln V), and the shape and atoms relaxed, in the same magnetic order, the pressure changes by +1.52 and −1.36 GPa, which is a bulk modulus of 72.0 GPa. Each 1% of volume changes a by 0.10%, b by 0.13% and c by 0.61%, and the angles too.", "The integral of the spin density's size, which is 1.30 μB per atom, changes by −0.23% when squeezed and by +0.19% when stretched, so d ln m/d ln V is 0.10. The net moment doesn't change.", "Its elastic constants didn't settle whether the structure is mechanically stable, and these results are for it with its symmetry kept.", "The remaining notes are on the crystal's structure and ground state.", "Another structure of this formula, one from Alexandria in space group C2/m too but with its atoms arranged differently, lies 58 meV per atom below the crystal.", "The magnetic order is undecided, since the lowest states are too close to rank with confidence.", "The crystal comes out as a metal with its U, which suits insulators: a U favours moments, and an order of charges or orbitals that would open a gap can be missed."]}, "run_times": {"this_property": ["r²SCAN+U relaxation in a fixed cell, 9 runs (13 atoms, 576 k-points, spin-polarised): from 49 s (3 steps) to 2.3 min (5 steps) on 16 vCPUs (Intel Xeon), summing to 15 min."]}}